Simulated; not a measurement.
{"material": "amorphous SiO₂/largely crystalline HfO₂ with an oxide layer of 50% Lu and 50% Sc", "family": "dipole layers between amorphous silica and largely crystalline hafnia", "design": {"dopant": "Sc", "codopant": "Lu", "share": 50}, "added_cations_1e14_per_cm2": {"Lu": 3.63, "Sc": 3.63}, "method": "Learned potentials made this structure. NEP89 quenched the two films, and PET-MAD relaxed them, and then, with every mass set to 25 u, melted the middle of the stack at 5000 K, held it at 3200 K for 4.5 ps, cooled it to 1400 K in 9 ps and then to 100 K, and relaxed it. r²SCAN at 500 eV (PAW, Γ point, dipole correction) then relaxed it for up to 12 steps, towards 0.12 eV/Å. Atoms tagged 0 stayed where the potentials put them, and those tagged 2 moved as one body. The undoped stacks' and crystalline oxides' values were calculated beforehand in the DFT code, with the same PAW files. A threshold shift is the vacuum step of a blank, which is the same stack with a layer of HfO₂, less this stack's.", "check_against_measurements": "This method missed its check: for six elements, differences between mean shifts were 0.32 V off, where 0.25 was allowed and predicting no change gives 0.44. That supports a large change's direction, and not its size. The other quantities are unchecked. No measured shift was compared for Lu. Measured with Sc alone, in other stacks: −0.05 V for a whole film of its oxide, with fixed charge taken out (Adachi et al., ECS Transactions 11(4), 157, 2007).", "limits": "There is no silicon channel, gate metal or fixed charge, and the layer was put at the interface by hand. The potentials have no explicit long-range electrostatics. PET-MAD's energies favour large dipoles more than r²SCAN's do, so it probably exaggerates differences between layers. The slab's free faces can set its gap. The melt's height is fixed by an assumed volume for each oxide, which the added thickness mostly repeats.", "note": "This is one small glass. Its step scatters from glass to glass by 0.6 to 1.2 V, depending on the layer, so only the mean of many is a prediction. A state's shares are as the DFT code divides it among the atoms, and another division would give other shares.", "zero_of_the_shifts": "The blank only adds HfO₂ to HfO₂, which should shift nothing, yet its vacuum step lies 0.26 ± 0.05 V from that of the stack with no layer, for an unknown cause. So the zero of these shifts is unsure by about that much, and those from the blank were mostly more negative than the measured ones. This layer's mean shift is negative from the blank and positive from the stack with no layer, so the calculation doesn't show which way it moves a threshold.", "threshold_shift_of_all_cells_V": {"mean": -0.151, "standard_error": 0.079, "cells": 128, "mean_from_the_stack_with_no_layer": 0.113}, "r2SCAN": {"vacuum_step_hafnia_less_silica_eV": -0.822, "slab_gap_eV": 4.178, "highest_filled_state_shares": {"O": 0.93, "Si": 0.01, "Hf": 0.04, "Sc": 0.01, "Lu": 0.0}, "lowest_empty_state_shares": {"O": 0.54, "Si": 0.15, "Hf": 0.05, "Sc": 0.19, "Lu": 0.07}, "threshold_shift_V": -0.154, "largest_force_left_eV_per_angstrom": 0.434, "dopants": {"Lu": {"effective_coordination_number": 4.64, "oxygen_bond_angstrom": 2.177, "share_of_its_oxygens_on_Si": 0.53, "share_of_its_oxygens_on_Hf": 0.41}, "Sc": {"effective_coordination_number": 4.67, "oxygen_bond_angstrom": 2.075, "share_of_its_oxygens_on_Si": 0.26, "share_of_its_oxygens_on_Hf": 0.74}}, "Si_O_Si_bridges": 41, "oxygens_on_one_Si": 15, "O_O_bonds": 0}, "structure_from_the_learned_potentials": {"cell_angstrom": [10.5, 10.5, 29.0], "elements": "O O O O O O Si O Si Si Si O O O O O Si Si Si O O O O O O Si Si Si O O O Si O O O O Si O O O O Si O O O O Si Si O O Si Si O O Si O O O O O Si Si Si Si O O O Si O O O Si O O Hf O O Hf O Hf O O O Hf O Hf O O O O Hf O Hf Hf Hf Hf O O O O O O Hf O O O Hf O Hf O O O O Hf O O Hf Hf O O O Hf O O Hf O Hf O O O Hf Hf O O O Hf Hf O O O O Hf O O O O Sc Lu Lu O O Lu Sc O O O Lu O O O O Sc O Sc", "tags": "10111001101101000101001001100010000101111001000010001111001111100101010121112212222122111221211121121122211112112222121221122112211122122111222111111111111111111111", "positions_angstrom": [[8.109, 2.416, 10.232], [5.072, 6.774, 6.58], [5.752, 6.026, 9.924], [9.553, 3.482, 12.105], [1.559, 8.218, 11.901], [7.881, 7.636, 6.243], [1.552, 8.604, 6.586], [5.304, 8.678, 10.277], [4.246, 5.506, 9.968], [4.148, 9.952, 6.418], [6.785, 0.494, 13.283], [3.335, 6.583, 10.769], [2.979, 3.093, 6.487], [4.457, 3.382, 13.684], [3.766, 5.393, 8.31], [9.77, 1.144, 8.675], [4.413, 2.364, 6.719], [5.785, 10.196, 10.474], [8.202, 1.289, 9.079], [4.39, 4.342, 11.176], [1.189, 4.68, 8.069], [5.832, 3.13, 6.411], [1.425, 0.435, 12.362], [2.469, 7.542, 7.45], [9.342, 5.638, 5.522], [1.797, 6.805, 11.148], [5.039, 3.216, 15.277], [9.357, 4.074, 5.969], [6.7, 7.83, 8.435], [0.802, 9.751, 7.449], [1.052, 6.839, 9.73], [0.252, 5.694, 8.93], [4.373, 0.968, 5.871], [9.897, 6.681, 7.93], [2.63, 5.498, 5.987], [7.61, 7.528, 10.958], [3.447, 0.871, 8.872], [9.341, 6.0, 12.737], [0.694, 9.899, 10.048], [6.736, 3.682, 12.102], [8.206, 7.37, 14.833], [7.42, 2.819, 6.691], [1.883, 1.278, 8.689], [0.673, 7.108, 18.457], [0.444, 3.66, 5.881], [4.423, 2.023, 8.307], [1.805, 4.212, 6.612], [0.62, 0.262, 8.688], [7.286, 10.091, 14.532], [3.784, 10.035, 8.011], [9.432, 7.019, 6.39], [6.34, 7.835, 6.857], [6.489, 10.11, 11.96], [9.847, 4.984, 10.083], [6.4, 7.499, 9.961], [1.176, 5.457, 11.909], [8.34, 2.939, 5.283], [7.462, 1.465, 7.624], [5.282, 0.831, 13.726], [4.326, 0.56, 10.332], [5.316, 4.392, 12.588], [10.094, 5.015, 11.701], [10.011, 8.272, 18.926], [3.541, 6.37, 7.035], [8.438, 3.956, 7.367], [7.116, 0.146, 9.615], [2.795, 9.296, 5.713], [8.052, 2.841, 11.789], [5.598, 9.187, 6.293], [9.746, 9.49, 12.254], [0.24, 7.899, 5.846], [0.721, 9.63, 11.659], [7.712, 3.17, 21.699], [4.343, 1.943, 16.104], [7.41, 6.652, 19.568], [8.833, 5.0, 20.01], [7.712, 10.171, 21.7], [3.874, 1.416, 22.196], [3.26, 10.307, 15.018], [1.208, 6.665, 23.291], [7.756, 1.418, 23.656], [10.24, 6.667, 21.898], [10.239, 3.167, 21.9], [5.062, 1.487, 18.427], [2.503, 4.916, 23.668], [1.208, 3.165, 23.292], [3.854, 3.167, 18.296], [9.217, 3.323, 18.127], [1.193, 10.474, 17.648], [7.755, 4.918, 23.655], [6.463, 3.165, 23.286], [1.753, 1.963, 14.673], [9.126, 4.916, 22.184], [2.355, 1.047, 16.387], [2.254, 3.101, 19.526], [7.506, 10.146, 19.48], [0.062, 1.416, 23.712], [9.254, 9.585, 18.121], [8.898, 1.343, 19.894], [5.316, 1.415, 23.717], [5.3, 8.343, 16.064], [3.59, 4.967, 20.059], [1.209, 10.165, 23.292], [0.062, 4.917, 23.714], [2.462, 6.669, 21.71], [6.414, 1.371, 19.892], [7.665, 3.213, 19.589], [3.467, 8.445, 19.892], [2.286, 10.214, 19.521], [10.238, 10.166, 21.901], [10.209, 10.294, 14.962], [3.677, 1.351, 20.037], [4.986, 10.166, 21.904], [6.462, 6.665, 23.285], [2.503, 1.419, 23.669], [5.315, 8.415, 23.717], [2.346, 6.638, 19.576], [9.126, 1.416, 22.184], [8.838, 8.343, 20.148], [2.461, 3.17, 21.709], [7.713, 6.67, 21.699], [4.894, 4.92, 18.279], [6.487, 3.029, 17.898], [2.503, 8.418, 23.666], [3.875, 8.416, 22.195], [6.344, 8.468, 19.591], [10.106, 5.305, 18.06], [5.316, 4.916, 23.717], [7.755, 8.417, 23.654], [3.733, 10.452, 17.819], [10.259, 1.329, 18.286], [8.093, 3.02, 16.259], [0.061, 8.415, 23.714], [4.987, 3.166, 21.904], [3.632, 6.562, 18.052], [6.463, 10.165, 23.286], [9.126, 8.416, 22.184], [1.36, 2.504, 17.622], [8.008, 1.54, 12.824], [8.84, 1.177, 16.749], [4.987, 6.665, 21.903], [3.874, 4.915, 22.196], [2.461, 10.172, 21.71], [6.321, 4.847, 19.749], [7.913, 5.043, 16.2], [6.167, 6.551, 17.856], [4.926, 8.257, 18.08], [3.185, 1.128, 13.364], [10.332, 1.502, 13.844], [8.88, 6.997, 18.199], [0.748, 8.981, 19.808], [8.407, 7.989, 12.767], [9.343, 5.489, 14.884], [1.16, 4.805, 19.302], [6.553, 2.704, 15.078], [1.098, 1.427, 19.908], [6.3, 6.446, 15.502], [4.953, 4.612, 16.123], [5.706, 5.684, 13.456], [6.343, 10.426, 17.693], [0.186, 5.482, 16.237], [5.206, 10.248, 15.631], [9.432, 3.282, 14.817], [8.769, 9.76, 15.986]]}, "structure_after_r2SCAN": {"cell_angstrom": [10.5, 10.5, 29.0], "elements": "O O O O O O Si O Si Si Si O O O O O Si Si Si O O O O O O Si Si Si O O O Si O O O O Si O O O O Si O O O O Si Si O O Si Si O O Si O O O O O Si Si Si Si O O O Si O O O Si O O Hf O O Hf O Hf O O O Hf O Hf O O O O Hf O Hf Hf Hf Hf O O O O O O Hf O O O Hf O Hf O O O O Hf O O Hf Hf O O O Hf O O Hf O Hf O O O Hf Hf O O O Hf Hf O O O O Hf O O O O Sc Lu Lu O O Lu Sc O O O Lu O O O O Sc O Sc", "tags": "10111001101101000101001001100010000101111001000010001111001111100101010121112212222122111221211121121122211112112222121221122112211122122111222111111111111111111111", "positions_angstrom": [[8.07, 2.483, 10.15], [5.072, 6.774, 6.58], [5.735, 6.032, 9.938], [9.508, 3.544, 12.026], [1.558, 8.259, 11.878], [7.881, 7.636, 6.243], [1.552, 8.604, 6.586], [5.282, 8.664, 10.26], [4.223, 5.524, 9.94], [4.148, 9.952, 6.418], [6.808, 0.522, 13.195], [3.327, 6.594, 10.769], [2.979, 3.093, 6.487], [4.314, 3.433, 13.497], [3.766, 5.393, 8.31], [9.77, 1.144, 8.675], [4.413, 2.364, 6.719], [5.783, 10.175, 10.452], [8.202, 1.289, 9.079], [4.322, 4.294, 11.045], [1.189, 4.68, 8.069], [5.832, 3.13, 6.411], [1.424, 0.543, 12.199], [2.469, 7.542, 7.45], [9.342, 5.638, 5.522], [1.787, 6.834, 11.141], [4.852, 3.312, 15.114], [9.357, 4.074, 5.969], [6.7, 7.83, 8.435], [0.802, 9.751, 7.449], [1.052, 6.843, 9.718], [0.252, 5.694, 8.93], [4.373, 0.968, 5.871], [9.897, 6.681, 7.93], [2.63, 5.498, 5.987], [7.644, 7.569, 10.875], [3.447, 0.871, 8.872], [9.265, 6.1, 12.597], [0.614, 9.87, 10.03], [6.68, 3.775, 11.997], [8.002, 7.34, 14.647], [7.42, 2.819, 6.691], [1.883, 1.278, 8.689], [0.307, 7.255, 18.044], [0.444, 3.66, 5.881], [4.423, 2.023, 8.307], [1.805, 4.212, 6.612], [0.62, 0.262, 8.688], [7.43, 10.114, 14.378], [3.784, 10.035, 8.011], [9.432, 7.019, 6.39], [6.34, 7.835, 6.857], [6.512, 10.05, 11.927], [9.811, 4.988, 10.03], [6.392, 7.494, 9.95], [1.134, 5.484, 11.878], [8.34, 2.939, 5.283], [7.462, 1.465, 7.624], [5.308, 0.875, 13.613], [4.326, 0.56, 10.334], [5.225, 4.433, 12.464], [10.048, 5.089, 11.637], [9.676, 8.364, 18.667], [3.541, 6.37, 7.035], [8.438, 3.956, 7.367], [7.119, 0.153, 9.62], [2.795, 9.296, 5.713], [7.984, 2.928, 11.697], [5.598, 9.187, 6.293], [9.796, 9.543, 12.377], [0.24, 7.899, 5.846], [0.722, 9.676, 11.652], [7.318, 3.31, 21.404], [4.197, 2.008, 15.879], [7.042, 6.77, 19.293], [8.453, 5.136, 19.706], [7.317, 10.311, 21.405], [3.479, 1.557, 21.902], [3.091, 10.429, 14.733], [0.814, 6.806, 22.997], [7.361, 1.559, 23.362], [9.846, 6.808, 21.603], [9.845, 3.307, 21.605], [4.689, 1.606, 18.115], [2.108, 5.056, 23.373], [0.814, 3.306, 22.997], [3.565, 3.33, 18.032], [8.985, 3.383, 17.935], [0.837, 10.493, 17.535], [7.361, 5.058, 23.36], [6.068, 3.305, 22.991], [1.769, 2.276, 14.361], [8.731, 5.057, 21.889], [1.889, 0.956, 16.028], [1.925, 3.247, 19.215], [7.12, 10.28, 19.215], [-0.332, 1.556, 23.418], [8.961, 9.699, 17.857], [8.521, 1.444, 19.628], [4.922, 1.555, 23.423], [5.042, 8.425, 15.775], [3.183, 5.145, 19.768], [0.814, 10.305, 22.998], [-0.333, 5.057, 23.419], [2.068, 6.81, 21.416], [6.022, 1.48, 19.617], [7.317, 3.324, 19.307], [3.149, 8.594, 19.631], [1.963, 10.314, 19.269], [9.844, 10.306, 21.606], [10.622, 10.845, 15.062], [3.296, 1.47, 19.716], [4.592, 10.306, 21.61], [6.068, 6.805, 22.991], [2.109, 1.559, 23.374], [4.921, 8.555, 23.422], [1.9, 6.841, 19.284], [8.731, 1.556, 21.89], [8.479, 8.499, 19.86], [2.066, 3.311, 21.414], [7.319, 6.81, 21.404], [4.462, 5.134, 18.036], [6.281, 3.004, 17.59], [2.109, 8.558, 23.371], [3.481, 8.556, 21.9], [5.984, 8.593, 19.332], [9.718, 5.447, 17.731], [4.921, 5.056, 23.422], [7.36, 8.558, 23.359], [3.375, 10.517, 17.508], [9.977, 1.458, 18.12], [7.866, 3.122, 16.086], [-0.333, 8.555, 23.419], [4.592, 3.306, 21.61], [3.235, 6.769, 17.781], [6.068, 10.305, 22.992], [8.732, 8.556, 21.889], [1.102, 2.516, 17.343], [7.958, 1.605, 12.681], [8.603, 1.262, 16.47], [4.593, 6.805, 21.608], [3.479, 5.056, 21.901], [2.066, 10.312, 21.415], [5.948, 4.942, 19.419], [7.85, 5.155, 16.214], [5.798, 6.698, 17.598], [4.569, 8.421, 17.833], [3.203, 1.313, 13.156], [10.382, 1.882, 13.626], [8.521, 7.144, 17.948], [0.473, 8.903, 19.62], [8.295, 8.126, 12.704], [9.159, 5.55, 14.689], [0.795, 4.947, 18.961], [6.397, 2.944, 14.817], [0.739, 1.576, 19.694], [6.095, 6.549, 15.338], [4.718, 4.724, 15.919], [5.547, 5.758, 13.285], [5.969, 10.513, 17.437], [0.028, 5.588, 15.985], [4.995, 10.334, 15.458], [9.257, 3.4, 14.654], [8.966, 10.004, 15.785]]}, "run_times": ["melt and quench of 2 cells with the learned potential PET-MAD, 64 runs (164 atoms): 2,068 to 5,318 s each on 4 vCPUs (AMD EPYC, Intel Xeon).", "r²SCAN relaxation, 128 runs (164 atoms): 130 to 958 s each on 16 vCPUs (AMD EPYC, Intel Xeon).", "HSE06 single point, 4 runs (164 atoms): 495 to 709 s each on 16 vCPUs (AMD EPYC)."]}